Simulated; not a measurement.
{"formula": "Ca2IrCu2", "space_group": "C2/c", "property": "orbital make-up of the electronic states", "method": {"name": "r²SCAN, with Löwdin's projections of the states", "program": "our DFT code", "known_error": "In our tests on 61 crystals, our DFT code and VASP agreed within 0.05 eV on a centre and 1 point on a share nine times in ten, but another choice of orbitals often changes a share by 10 to 60% of itself, and typically moves a centre by 0.1 eV, or by 0.3 for an early metal's d and 0.7 for a metal's p."}, "notes": ["Our DFT code projects the states on free atoms' orbitals, made orthogonal by Löwdin's method, and our own script averages over energy, so counts and shares are approximate.", "A shell's centre is the mean energy of the middle 80% of its filled states, over all its element's atoms, and its marks are the means around their 10% and 90% points. Its count includes its share of the bonds, so a formally empty shell has one too.", "Energies are from the Fermi level, and states are counted down to −12 eV. A shell may have gaps between its marks, so its centre is a mean and needn't be a level. Weight in a distant band can pull a mark far out, and the centre too.", "Densities of states are of both spins, and are converged to about 5%, except beside narrow peaks and in dips. Those at the Fermi level are averaged over about 0.1 eV, so beside a steep edge they take in its tail.", "The empty d shell of Ca is projected on for the shares, and not for the counts.", "The d shell of Ca is wide enough to take in part of the neighbours' states, so its weight at the Fermi level can be too high.", "These states are calculated without spin–orbit coupling, which would split Ir 5d."], "caution": "Some of these results are doubtful; see the notes after them.", "values": {"filled_shells": {"Ir 5d": {"electrons_per_atom": 8.7, "centre_eV": -2.11, "lower_mark_eV": -4.0, "upper_mark_eV": -0.8}, "Cu 3d": {"electrons_per_atom": 9.8, "centre_eV": -3.16, "lower_mark_eV": -3.9, "upper_mark_eV": -1.9}}, "states_at_the_fermi_level_per_eV_per_atom": 0.39, "mean_states_per_eV_per_atom_in_ranges_from_the_fermi_level": {"−1.5 to 0 eV": 0.73, "−0.3 to 0 eV": 0.38, "0 to 0.3 eV": 0.41, "0 to 1.5 eV": 0.55}, "shares_at_the_fermi_level_percent": {"Ir 5d": 27, "Ca 3d": 22, "Cu 3d": 10, "the rest": 40}, "states_at_the_fermi_level_per_eV_per_atom_of_its_element": {"Ca 3d": 0.22, "Ir 5d": 0.53, "Cu 3d": 0.1}}, "structure": {"cell": {"a": 8.879, "b": 5.412, "c": 8.205, "beta": 102.08}, "sites": [["Ca", "8f", 0.1524, 0.1257, 0.1572], ["Ir", "4e", 0, 0.6312, 0.25], ["Cu", "8f", 0.1264, 0.3747, 0.5019]], "relaxed_in": "r²SCAN", "starting_structure": "a calculated one from the Alexandria database"}, "ground_state": {"method": "r²SCAN", "program": "our DFT code", "energy_above_hull_meV_per_atom": 66, "magnetic_order": "none"}, "notes_on_the_results": {"notes": ["Within 1.5 eV of the Fermi level the density of states, per eV and atom and averaged over about 0.1 eV, is highest (1.67) at −1.30 eV. It stays above half of that from −2.33 to −1.07 eV, which reaches beyond those 1.5 eV. Within 1.5 eV of the Fermi level it is lowest (0.32) at −0.50 eV.", "The rest of the states lies in shells that aren't named, such as most elements' outer s, or in no orbital, as between the atoms. At the Fermi level it is so large that the named shells are a poor description. Most metals' empty p shells aren't projected on, so their neighbours' counts and shares take in part of that weight."]}, "run_times": {"this_property": ["Our DFT code, r²SCAN single point with density of states, 2 runs (10 atoms, 320 k-points, 1,568-point k-mesh for the density of states): 24 to 27 s each on 16 vCPUs (AMD EPYC).", "Of these, the runs added for the analysis of the shells (methods run: r²SCAN) used 6.4 vCPU-minutes.", "Of these, the runs added for the analysis of the Fermi level (methods run: r²SCAN) used 7.2 vCPU-minutes.", "A calculation may also rest on runs that weren't added for it."]}}